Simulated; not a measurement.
{"formula": "Sb2OS2", "space_group": "P4/nmm", "property": "band gap", "method": {"name": "HSE06, without phonons or spin–orbit coupling, but for the values that name the coupling", "program": "dft", "known_error": "In our tests on 27 semiconductors to which it gave under 1 eV, HSE06 missed the measured gap by 0.2 eV on average."}, "notes": ["HSE06's band edges were sought on its k-mesh, at points where the ground state's bands lie at or near their edges, and where its own levels pointed to a narrower gap. So a place that symmetry doesn't fix is usually taken from those bands, and is only rough.", "The change that spin–orbit coupling makes to the gap is from HSE06 made self-consistent with it.", "In our tests on 16 gaps under 4 eV, HSE06 with the coupling was 0.2 eV narrower than measured on average, and it can be 1 eV narrower in an ionic crystal.", "Coordinates of k are in the reciprocal axes of the conventional cell.", "The remaining notes are on the crystal's structure and ground state.", "The ground state's two gaps alone don't show whether spin–orbit coupling has inverted the bands."], "caution": "Some of these results are doubtful; see the notes after them.", "structure": {"origin_choice": 2, "cell": {"a": 3.836, "c": 13.536}, "sites": [["Sb", "2c", 0.25, 0.25, 0.09], ["Sb", "2c", 0.25, 0.25, 0.6355], ["O", "2a", 0.75, 0.25, 0], ["S", "2c", 0.25, 0.25, 0.3837], ["S", "2c", 0.25, 0.25, 0.8133]], "relaxed_in": "r²SCAN+rVV10", "starting_structure": "a guess, made by putting other elements into another crystal's structure, and relaxing or resizing it with learned potentials"}, "values": {"band_gap_eV": 0.47, "gap_type": "direct", "valence_top_at": "near k = (0.49, 0, 0.5)", "conduction_bottom_at": "near k = (0.49, 0, 0.5)", "least_direct_gap_eV": 0.47, "band_gap_with_spin_orbit_eV": 0.29, "least_direct_gap_with_spin_orbit_eV": 0.29}, "ground_state": {"method": "r²SCAN+rVV10", "program": "dft", "energy_above_hull_meV_per_atom": 69, "band_gap_eV": 0.32, "band_gap_with_spin_orbit_eV": 0.13, "magnetic_order": "none"}, "notes_on_the_results": {"notes": ["In so narrow a gap the coupling may have inverted the bands, which this calculation doesn't check.", "The remaining notes are on the crystal's structure and ground state.", "The crystal lies 69 meV per atom above another structure of this formula, a measured one (COD 9009342) in space group P-1."]}, "run_times": {"this_property": ["HSE06 single point with band energies, 2 runs (10 atoms): 12 s (98 k-points, bands at 5 k-points) and 14 s (50 k-points, bands at 6 k-points) on 16 vCPUs.", "HSE06+SOC single point with band energies, 4 runs (10 atoms, 50 k-points): from 1.7 min (bands at 3 k-points) to 2.2 min (bands at 8 k-points) on 16 vCPUs, summing to 8.0 min.", "Together these used 2.2 vCPU-hours."]}}